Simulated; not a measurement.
{"fragment": "TaF3", "formula": "TaF3", "face": "ε-TaN(10-11)", "about": "Part of a network of reactions for the thermal atomic layer deposition of TaN on itself. The slab was cut from the crystal at rev-vdW-DF2's lattice (a = 5.210, c = 2.913 Å), and is 9.2 Å thick, with its lowest 58% of atoms held and N outermost. In rev-vdW-DF2 it had the lowest surface energy of 12 endings with the film's own formula, of 4 low-index faces that aren't polar, each in its smallest cell. In rev-vdW-DF2's tests of this slab with Cl, CO and an adatom, a finer k-mesh than the energies' moved an energy of adsorption by up to 0.02 eV (0.7%), a wider cell (where the site was the same) by 0.006 eV (0.3%), and more held layers by 0.03 eV (1.1%), where the percentages are of those energies' mean size. Vibrations are taken on a rigid slab, so by the reduced mass the stretch of a bond to one of its N, other than H's, can be a quarter or more too low. The film is taken to be this form of the crystal, though it may grow in another, or be amorphous.", "method": "Plane-wave PAW DFT. rev-vdW-DF2 made the structures and vibrations, from starts that learned potentials proposed, and r²SCAN+rVV10, optB88-vdW and RPBE are single points on those structures. optB88-vdW is close kin to rev-vdW-DF2, so their agreement shows little, and RPBE has no dispersion, so it binds large fragments too weakly. A star marks what is adsorbed. Each fragment is alone in its cell on a clean face, where a film that grows is crowded and rough. Energies are electronic, with no zero-point energy unless they say so. The slab is Ta48N48, with its lowest 56 atoms held, in a cell of 1.12 nm² by 25 Å, with a dipole correction. Its k-mesh is 2×2 shifted for structures and 3×3 shifted for energies, which are extrapolated from a Gaussian smearing of 0.2 eV. Each energy had a search for lower electronic states. rev-vdW-DF2's also tested for a magnet, and the other methods have spin only where it found one. Free molecules and solids were relaxed in rev-vdW-DF2 too, in cells and meshes of their own, and each method has one cutoff for them and the slab. Atoms count as bonded within 1.22 times the sum of their covalent radii plus 0.1 Å, and hollows of different stacking aren't told apart. Wavenumbers are with the slab held still, so by the reduced mass the stretch of a bond to one of its atoms is too low, by up to about half where that atom is much the lighter.", "search": "The learned potential PET-MAD relaxed 112 starts, which were made by docking it at random sites. It then tried 64 changes to the lowest. Another learned potential relaxed 144 more starts. DFT relaxed 3 of the proposed structures.", "known_errors": ["Against 9 binding energies of H, O and small molecules on Ru, Rh and Ir, derived from measurements, the mean absolute error was 0.33 eV (29% of the mean size) in rev-vdW-DF2, 0.49 (43%) in r²SCAN+rVV10, 0.33 (29%) in optB88-vdW and 0.29 (25%) in RPBE. In rev-vdW-DF2, all of them were too strong. RPBE's error is mostly that of NH₃ and two alkanes, which it binds too weakly or not at all. In rev-vdW-DF2, 7 differences between them of over 0.2 eV (0.61 on average) were 25% off, and 100% had the right sign. So rev-vdW-DF2 missed our pass mark (0.2 eV and 25%, with differences under 50% off and 85% right in sign). Trends between faces are barely tested. No measured case had a halogen, a precursor or a large ligand, or was on Mo or a compound.", "In all 26 whole reactions that were checked against tabulated enthalpies (of metal halides, carbonyls and RuO₄), all four methods put the way from the gaseous precursor to the film too far uphill, by a mean 1.6 to 1.9 eV a molecule (47% to 57% of the mean size). Their spread doesn't show this error, and how it's shared among the steps is unknown.", "A random 75 early fragments were searched again, about three times as hard and from another seed. In rev-vdW-DF2 that found a state over 0.1 eV lower (3% of a mean formation energy) in 6 of them, by at most 0.8 eV. The larger ones among them had had about 50 to 65 starts on PET-MAD, where later ones have 112."], "first_starts_that_became_something_else_on_PET-MAD": {"TaF2* + F*": 14}, "adsorption_energy_eV": {"reaction": "TaF3(g) → TaF3*", "rev-vdW-DF2": -4.88, "r²SCAN+rVV10": -5.39, "optB88-vdW": -4.89, "RPBE": -3.72, "range": "1.67 eV, 35% of their mean size (0.51 eV without RPBE)", "signs": "agree"}, "formation_energy_eV": {"reaction": "Ta(solid) + 3 HF(g) → TaF3* + 1.5 H2(g)", "rev-vdW-DF2": -5.54, "r²SCAN+rVV10": -6.07, "optB88-vdW": -5.85, "RPBE": -4.62, "range": "1.45 eV, 26% of their mean size (0.53 eV without RPBE)", "signs": "agree"}, "desorption": {"about": "Whole, by detailed balance with an ideal gas, assuming that every collision sticks with no barrier, on 15 sites a nm². It may react sooner. The adsorbate's atoms vibrate harmonically on a rigid slab, with imaginary modes and those under 50 cm⁻¹ raised to that, which understates the entropy of what is loosely bound.", "°C": [200, 300, 400], "rev-vdW-DF2_zero_point_change_on_adsorbing_eV": 0.03, "free_energy_of_adsorption_at_10_Pa_eV": {"rev-vdW-DF2": [-3.48, -3.2, -2.93], "r²SCAN+rVV10": [-4.0, -3.72, -3.44], "optB88-vdW": [-3.5, -3.22, -2.94], "RPBE": [-2.32, -2.05, -1.77]}, "log10_rate_constant_per_s": {"rev-vdW-DF2": [-33.4, -24.5, -18.3], "r²SCAN+rVV10": [-38.8, -29.0, -22.1], "optB88-vdW": [-33.5, -24.6, -18.4], "RPBE": [-21.0, -14.3, -9.6], "range": [17.8, 14.7, 12.5], "range_without_RPBE": [5.4, 4.5, 3.8]}}, "in_rev-vdW-DF2": {"bonded": "Ta to 2 N and 4 Ta; F to 1 Ta (×2)", "bonds_to_the_slab_Å": {"Ta1–N(s)": [1.99, 2.16], "Ta1–Ta(s)": [2.85, 3.06, 3.14, 3.38], "F2–Ta(s)": [2.22], "F3–Ta(s)": [2.06]}, "own_bonds_Å": {"Ta1–F2": 2.08, "Ta1–F3": 2.13, "Ta1–F4": 1.89}, "bader_charge_e": -0.03, "bader_charges_e": {"Ta1": 2.08, "F2": -0.73, "F3": -0.71, "F4": -0.66}, "work_function_eV": {"clean": 4.28, "with_it": 4.91}, "d_band_centre_of_the_bonded_atoms_when_clean_eV": 0.95, "largest_move_of_a_slab_atom_Å": 0.16, "wavenumbers_cm-1": "66 110 113 147 160 176 225 294 357 411 436 629", "poses_and_their_eV_above_it_on_the_structures_mesh": [["Ta to 2 N and 4 Ta; F to 1 Ta (×2)", 0.0], ["Ta to 1 N and 3 Ta; F to 1 Ta (×2)", 0.43], ["Ta to 1 N and 4 Ta; F to 1 Ta (×2)", 0.59]], "structure_Å": "Ta1 0.00 0.00 1.09; F2 0.29 2.05 1.32; F3 2.07 0.29 1.50; F4 -0.39 -0.54 2.86; Ta(s) -1.56 0.23 -1.28; Ta(s) 0.42 -2.42 -0.86; Ta(s) 0.40 2.79 -0.77; N(s) 0.52 0.73 -0.87; Ta(s) 2.63 0.12 -0.47; N(s) -1.10 -1.35 0.13"}, "run_times": ["a search for a fragment's poses with the learned potential PET-MAD (100 atoms): 676 s on 16 vCPUs (Intel Xeon).", "relaxations with a learned potential, and not DFT (100 atoms): 27 s on one shared H100.", "rev-vdW-DF2 relaxation of a slab, 4 runs (96 to 100 atoms): 72 to 671 s each on 16 vCPUs (AMD EPYC, Intel Xeon).", "rev-vdW-DF2 single point on a slab, with a search for lower electronic states, 3 runs (96 to 100 atoms): 51 to 1,028 s each on 16 vCPUs (Intel Xeon).", "r²SCAN+rVV10 single point on a slab, with a search for lower electronic states, 2 runs (96 to 100 atoms): 285 to 514 s each on 16 vCPUs (AMD EPYC, Intel Xeon).", "optB88-vdW single point on a slab, with a search for lower electronic states, 2 runs (96 to 100 atoms): 78 to 95 s each on 16 vCPUs (AMD EPYC).", "RPBE single point on a slab, with a search for lower electronic states, 2 runs (96 to 100 atoms): 106 to 153 s each on 16 vCPUs (AMD EPYC, Intel Xeon).", "rev-vdW-DF2 force constants of an adsorbate by finite differences in the DFT code (100 atoms): 1,680 s on 16 vCPUs (Intel Xeon)."]}